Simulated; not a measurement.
{"formula": "Y3Co2Zn9", "space_group": "Immm", "property": "relaxed structure and formation energy", "method": {"name": "r²SCAN", "program": "dft", "known_error": "On magnetic metals in our tests, it missed measured formation enthalpies by 0.08 eV per atom and volumes by 2% on average. Its competing phases and elements may have used any of our builds. Put on one zero, their energies agreed within 0.13 meV per atom in nine of ten, but about one magnetic run in fifty ended in another state."}, "notes": ["A learned potential took the relaxation's first steps, and DFT finished it. No distortion of lower symmetry was looked for, except any that an order of spins or orbitals brings, so the crystal may be unstable against one.", "The hull is built from a list of measured and predicted phases of these elements, in the same method. Most of those were relaxed by a learned potential and then loosely by DFT, which in a few left the potential's cell as it was.", "In our tests the cohesive energies of 22 transition metals missed by 0.4 eV per atom on average, and a compound carries its elements' errors in proportion.", "The states at the Fermi level are averaged over about 0.1 eV.", "A label such as Y1 counts that element's sites, in the structure's order.", "The formation energy is relative to hcp Y (ferromagnetic in r²SCAN, unlike the real metal; the moments lower that metal by about 40 meV per Y atom), ferromagnetic fcc Co (lower in r²SCAN than its usual form) and hcp Zn.", "Our list of phases has no other structure of this formula, so none was compared.", "r²SCAN puts the magnetic metals Cr, Fe and Co too low in energy beside many of their compounds, so one that has been made can seem unstable, most of all where that element is among its competing phases. In our tests, the formation energies of CoSb, Co₂P, Zr₂Co, HfCo₂, FeGe, FeSi and Cr₃Si lay about 0.1 to 0.2 eV per atom above measured ones, but those of Pt's alloys with Cr or Fe (CrPt₃, FePt, FePt₃ and Fe₃Pt) lay about as far below.", "r²SCAN can give a metal moments that are too large, or that the real one lacks, and can choose the wrong order."], "values": {"formation_energy_eV_per_atom": -0.288, "energy_above_hull_meV_per_atom": 60, "cohesive_energy_eV_per_atom": 2.79, "band_gap_eV": 0.0, "states_at_fermi_level_per_eV_per_atom": 0.55, "unenhanced_sommerfeld_coefficient_mJ_per_K2_per_mol_of_atoms": 1.28, "density_g_per_cm3": 6.8, "volume_Å3_per_atom": 16.96, "magnetic_order": "antiferromagnetic", "kind_of_order_is_decided_in_this_method": true, "net_moment_μB_per_formula_unit": 0.0, "dimensions_of_bonding": 3, "is_polar": false, "nearest_neighbours_Å": {"Zn–Zn": 2.49, "Co–Zn": 2.51, "Y–Zn": 2.95, "Y–Co": 2.97}, "neighbours": {"Y1": "12 Zn (4 at 2.95 and 8 at 3.21 Å) and 4 Co at 3.45 Å", "Y2": "2 Co at 2.97 Å and 14 Zn at 2.99 to 3.32 Å", "Co": "8 Zn (2 at 2.51 and 6 at 2.71 Å), 4 Y (2 at 2.97 and 2 at 3.45 Å) and 1 Co at 3.32 Å", "Zn1": "4 Zn at 2.52 Å, 4 Co at 2.71 Å and 4 Y at 3.27 Å", "Zn2": "4 Zn (2 at 2.49, 1 at 2.52 and 1 at 2.75 Å), 2 Co at 2.71 Å and 4 Y (1 at 2.95, 2 at 2.99 and 1 at 3.32 Å) [1 more Zn at 3.27 Å]", "Zn3": "4 Zn (3 at 2.49 and 1 at 2.75 Å), 1 Co at 2.51 Å and 5 Y (2 at 3.09, 1 at 3.16 and 2 at 3.21 Å)"}, "shortest_distances_of_other_pairs_Å": {"Y–Y": 3.87}, "lowest_mixture_of_other_formulas": [{"formula": "YZn3", "space_group": "Pnma", "share_of_atoms": 0.857, "formation_energy_eV_per_atom": -0.407, "structure_is_from": "the Materials Project"}, {"formula": "Co", "share_of_atoms": 0.143}], "energy_above_that_mixture_meV_per_atom": 60}, "structure": {"cell": {"a": 4.288, "b": 8.737, "c": 12.679}, "sites": [["Y", "2a", 0, 0, 0], ["Y", "4i", 0, 0, 0.3053], ["Co", "4h", 0, 0.1899, 0.5], ["Zn", "2d", 0.5, 0, 0.5], ["Zn", "8l", 0, 0.281, 0.1291], ["Zn", "8l", 0, 0.3577, 0.3397]], "relaxed_in": "r²SCAN", "before_relaxation": {"source": "a calculated one from the Alexandria database", "space_group": "Immm", "cell": {"a": 4.293, "b": 9.164, "c": 12.243}, "sites": [["Y", "2a", 0, 0, 0], ["Y", "4i", 0, 0, 0.3082], ["Co", "4h", 0, 0.1745, 0.5], ["Zn", "2d", 0.5, 0, 0.5], ["Zn", "8l", 0, 0.2797, 0.122], ["Zn", "8l", 0, 0.3583, 0.3448]]}}, "run_times": {"relaxation_and_ground_state": ["The learned potential PET-OMat, first guess at the structure, which DFT may not use (14 atoms): 9 s on 4 vCPUs (AMD EPYC).", "r²SCAN single point, 5 runs (14 atoms): from 11 s (135 k-points, light settings) to 32 s (135 k-points, spin-polarised, light settings) on 4 vCPUs (AMD EPYC), summing to 2.0 min.", "r²SCAN single point, 13 runs (spin-polarised): from 10 s (14 atoms, 192 k-points, light settings) to 88 s (28 atoms, 200 k-points) on 16 vCPUs (AMD EPYC), summing to 6.6 min.", "r²SCAN relaxation, 3 runs (spin-polarised): from 32 s (28 atoms, 84 k-points, 3 steps) to 48 s (14 atoms, 160 k-points, 10 steps) on 16 vCPUs (AMD EPYC), summing to 2.0 min.", "r²SCAN single point with band energies (28 atoms, 200 k-points, bands at 177 k-points, spin-polarised): 2.0 min on 16 vCPUs (AMD EPYC).", "Together these used 3.0 vCPU-hours."]}}